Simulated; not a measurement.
{"formula": "CuScSb2S5", "space_group": "Cmc2_1", "property": "Bader charges", "method": {"name": "r²SCAN+rVV10, with Bader's analysis of the density", "program": "our DFT code", "known_error": "In our tests on over 100 crystals, our DFT code's and VASP's mean charges of an element differed by 0.01 e in the median, and by about 0.3 e at most, in perchlorates, where our DFT code's match a calculation with all the electrons."}, "notes": ["Sites are numbered by element in the order of the structure's list, and are given only where an element's atoms differ by 0.05 e or more.", "A Bader charge is not an oxidation state: in a salt it's usually smaller, and in an alloy it also counts how the atoms share the space.", "Our own script averages the atoms' charges, and gives any maximum of the density on a bond between two like atoms of a non-metal or metalloid to those atoms.", "The values leave out spin–orbit coupling.", "The remaining notes are on the crystal's structure and ground state.", "r²SCAN+rVV10 puts Cu's and Ag's filled d levels too high, so such a compound's gap is typically 0.6 to 1.1 eV too narrow, and can close."], "values": {"mean_charges_e": {"Cu": 0.51, "Sc": 1.84, "Sb": 1.27, "S": -0.98}, "charges_of_unlike_sites_e": {"Sb1": 1.3, "Sb2": 1.23, "S1": -0.83, "S2": -0.95, "S3": -1.1, "S4": -1.06, "S5": -0.94}, "mean_basin_volumes_Å3": {"Cu": 13.1, "Sc": 10.1, "Sb": 22.6, "S": 26.0}}, "structure": {"cell": {"a": 3.777, "b": 17.925, "c": 11.718}, "sites": [["Cu", "4a", 0, 0.0737, 0], ["Sc", "4a", 0, 0.2997, 0.4495], ["Sb", "4a", 0, 0.3491, 0.7845], ["Sb", "4a", 0, 0.4123, 0.1866], ["S", "4a", 0, 0.0058, 0.163], ["S", "4a", 0, 0.1524, 0.4346], ["S", "4a", 0, 0.189, 0.0922], ["S", "4a", 0, 0.2115, 0.795], ["S", "4a", 0, 0.4412, 0.395]], "relaxed_in": "r²SCAN+rVV10", "starting_structure": "a calculated one from the Alexandria database"}, "ground_state": {"method": "r²SCAN+rVV10", "program": "our DFT code", "energy_above_hull_meV_per_atom": 16, "magnetic_order": "none"}, "run_times": {"this_property": ["Our DFT code, r²SCAN+rVV10 single point with Bader charges (18 atoms, 120 k-points): 22 s on 16 vCPUs (AMD EPYC)."]}}